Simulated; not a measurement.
{"formula": "BaSrPt", "space_group": "C2/m", "property": "one free layer's structure and bands, and the energy to peel it off the crystal", "method": {"name": "r²SCAN+rVV10", "program": "dft", "known_error": "Layers with moments or a Hubbard U are all but untested against measurement, and in our tests of r²SCAN+rVV10 on others its exfoliation energies lay within the wide scatter of measurements for three crystals and 35% under the one measurement for a fourth, and of gapless layers only graphene has been compared, whose work function it put 0.3 eV too low."}, "notes": ["The layer's values leave out spin–orbit coupling.", "r²SCAN can give a metal moments that the real one lacks, so the layer's may be false, and so may the bands that it has with them.", "The layer was relaxed with about 14 Å of vacuum between its images, keeping its symmetry, and wasn't tested for distortions or unstable vibrations. Its cell is converged to about 0.3% by its stress, with any steps made between relaxations in fixed cells.", "The space group and the ground state are the bulk crystal's, as are the sizes of the errors in the later notes, though their warnings about the method hold for the layer too."], "caution": "Some of these results are doubtful; see the notes after them.", "structure": {"free_layer": {"layer_group_in_its_standard_setting": "p2_1/m11", "cell": {"a": 4.457, "b": 7.765, "gamma": 90.0}, "columns": ["element", "x", "y", "height_Å"], "atoms": [["Ba", 0.25, 0.9166, -1.667], ["Ba", 0.75, 0.0834, 1.667], ["Sr", 0.75, 0.4187, -1.528], ["Sr", 0.25, 0.5813, 1.528], ["Pt", 0.25, 0.2493, -0.006], ["Pt", 0.75, 0.7507, 0.006]], "relaxed_in": "r²SCAN+rVV10"}, "bulk_crystal": {"cell": {"a": 16.457, "b": 4.435, "c": 7.704, "beta": 118.11}, "sites": [["Ba", "4i", 0.1324, 0, 0.3009], ["Sr", "4i", 0.3596, 0, 0.1946], ["Pt", "4i", 0.2504, 0, 0.7521]], "relaxed_in": "r²SCAN+rVV10", "starting_structure": "a calculated one from the Alexandria database"}}, "values": {"exfoliation_energy_meV_per_Å2": 36.3, "exfoliation_energy_meV_per_atom": 207, "layer_band_gap_eV": 0.0, "layer_states_at_fermi_level_per_eV_per_atom": 0.86, "layer_work_function_eV": 2.64, "layer_magnetic_order": "ferromagnetic", "layer_net_moment_μB_per_formula_unit": 0.24, "layer_thickness_between_outermost_nuclei_Å": 3.33, "layer_strain_when_freed_percent": {"least": 0.5, "greatest": 0.8}, "layer_spacing_in_the_crystal_Å": 7.26, "shortest_contact_between_layers_Å": 4.63}, "ground_state": {"method": "r²SCAN+rVV10", "program": "dft", "energy_above_hull_meV_per_atom": 32, "magnetic_order": "none"}, "notes_on_the_results": {"notes": ["Those differ slightly, which adds to the error of any difference between the runs, and can by itself fail a check.", "Unlike the crystal, the free layer has moments, from a start with parallel spins, which alone was tried.", "The shortest contact between the crystal's layers is Ba–Ba, which may be partly a chemical bond, unlike those in the van der Waals crystals of our tests.", "The remaining notes are on the crystal's structure and ground state.", "Learned potentials relaxed some other structures of this formula and put them higher, and DFT didn't calculate them, so one may still be lower."]}, "run_times": {"this_property": ["r²SCAN+rVV10 single point, 9 runs (6 atoms, 936 k-points): 23 to 44 s each on 16 vCPUs (AMD EPYC), summing to 5.2 min.", "r²SCAN+rVV10 single point (6 atoms, 104 k-points, cell with vacuum): 62 s on 4 vCPUs (AMD EPYC).", "r²SCAN+rVV10 single point, 3 runs (6 atoms, spin-polarised, cell with vacuum): from 56 s (91 k-points) to 78 s (104 k-points) on 16 vCPUs (AMD EPYC), summing to 3.4 min.", "r²SCAN+rVV10 relaxation in a fixed cell, 4 runs (6 atoms, 104 k-points, spin-polarised, cell with vacuum): from 2.3 min (4 steps) to 3.4 min (5 steps) on 16 vCPUs (AMD EPYC), summing to 11 min.", "r²SCAN+rVV10 single point with band energies (6 atoms, 91 k-points, bands at 140 k-points, spin-polarised, cell with vacuum): 83 s on 16 vCPUs (AMD EPYC).", "Together these used 5.6 vCPU-hours."]}}